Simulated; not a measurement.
{"property": "core-level binding energies and their shifts (XPS)", "surface": "hydroxylated α-Al₂O₃(0001), with 15.3 bridging OH per nm²", "species": "SiMe3(NHSiMe3) (hexamethyldisilazane), adsorbed whole. No atom of it is within bonding distance of the surface. It donates 1 hydrogen bond.", "structure_from": "r²SCAN+rVV10 in our DFT code relaxed it, after a search with a learned potential. It's the lowest structure found in which the adsorbate stays whole, and its reactions, which may lead lower, weren't searched for. In that functional it lies at -0.80 eV from the clean slab and the free adsorbate.", "series": ["Core levels after adsorption of trimethylsilyl compounds, Me3SiX, on hydroxylated α-Al₂O₃(0001), with 15.3 bridging OH per nm², changing the group X", "Core levels after adsorption of SiMe3(NHSiMe3) on hydroxylated crystalline oxides, changing the oxide", "Core levels after adsorption of SiMe3(NHSiMe3) on the metals, nitrides and oxides that meet in selective deposition, changing the surface", "Core levels after adsorption of SiMe3(NHSiMe3) on α-Al₂O₃(0001), changing how the surface is ended"], "slab": "The slab was cut from the bulk crystal, with 4 Al–O₃–Al layers, of which the lowest is held. Each outer Al was replaced by three H. Its back is bare and relaxed. Here its cell has 49 Al, 84 O, 40 H, 2 Si, 6 C and N in all, on 1.37 nm², which makes 0.73 of the added species per nm².", "definition": "A binding energy is the energy that takes one electron out of that atom's core shell, with the other electrons relaxed and the nuclei held, as in the main line of an X-ray photoelectron spectrum (XPS). It counts from the clean face's vacuum level, with the substrate's own lines held where they are on the clean face, as spectra are aligned in practice. A measured spectrum counts from the sample's Fermi level, and so lies several eV lower, so it's the distances between the lines here, the substrate's included, that compare with one. A shift is this line less the other, so that a positive one is a higher binding energy. Its initial-state part is the change in the depth of the shell's Kohn–Sham level without a hole, and its final-state part is the rest, which is negative where the hole is better screened. Satellites, multiplets and vibrations are left out.", "method": "Plane-wave PAW DFT in VASP 6.6.1, in r²SCAN, HSE06 and PBEsol, all on that one structure, with a cutoff of 450 eV, real-space projectors, Gaussian smearing of 0.05 eV, the Γ point, and the Coulomb kernel cut off across the vacuum. The PAW files are Al_GW, O, H, Si_GW, C and N_GW. Each energy is the difference of two self-consistent total energies, with and without the hole (ΔSCF). The hole is spherical and has no spin, and the rest of the core is frozen. The runs have no spin. The electron leaves the slab. Our own classical correction turns the thin slab, with a hole in every cell, into a thick solid with one hole. It treats the hole as a charge in a layered dielectric (after Komsa and Pasquarello, Phys. Rev. Lett. 110, 095505, 2013), whose permittivity is the slab's own answer to a field in r²SCAN. With a hole the bands' fillings are held, with few or no empty bands, so VASP's warnings of too few bands and of their order are expected. The energy is minimised until a step gains under 3 meV, or for at most 16 steps (twice, if those still gain over 30), in PBEsol from the ground state's orbitals, and then in each other functional from the last one's. That aims at the state which grows out of the ground state, though where the hole pulls an empty level down, electrons can drift into it. Charges are Bader's, from critic2, and count the hole's own. They're only a rough guide to a shift, since a hole makes its atom's basin swell, and the border between two atoms of one element moves easily. So a species' gain of Bader electrons overstates what the hole draws from the slab, most of all where its atom is bonded to the surface. A bond here is a distance within about 0.4 Å of the sum of two covalent radii.", "scale": "The calculation gives only differences, so each functional is made to match one measured line of each element, which no shift depends on: Si 2p3/2 at 107.1 eV in SiH4 gas (our estimate from the 107.3 eV that Ozaki et al., 2016 give for Si 2p, which we take for the doublet's centre); N 1s at 405.52 eV in NH3 gas (as given by Jana and Herbert, 2023); C 1s at 290.84 eV in CH4 gas (as given by Wang and Chong, 2025); Al 2p3/2 at 72.7 eV from the Fermi level in aluminium (as given by Preobrajenski et al., 2021), with HSE06 made to match r²SCAN on AlCl3 gas instead; O 1s at 539.9 eV in H2O gas (as given by Ozaki et al., 2016). ", "known_errors": "Our lab check was on OH, water and small molecules on oxides, half of them on TiO₂. r²SCAN missed 14 measured shifts between two lines of one element in one sample by 0.30 eV on average, or 11% of their mean size (HSE06 by 0.31 eV and PBEsol by 0.29 eV), and by 1.1 at most, and had the right sign in 14 of the 14 of 0.2 eV or more. It missed 4 distances between lines of unlike elements by 0.34 eV on average, or 0.16% (HSE06 by 0.26 eV and PBEsol by 0.53 eV), and by 0.5 at most. That met our own marks. It had no case like this one, with such a species on this sort of substrate, so these values' errors may be larger. The scale of Al is set in a metallic crystal, and carries over to other materials less well. On such scales r²SCAN's binding energies of gases were off from measurements by -0.1 to +0.1 eV for Sn, -1.2 to -0.3 eV for Ti, -1.1 to -0.3 eV for Cr, +0.3 to +0.4 eV for Fe and +0.2 to +0.9 eV for Co (at most 0.3%), and no other element was tested. A distance between such a line and another element's has that error too, and shifts between like compounds should be surer. On the molecules by which we chose the PAW files, r²SCAN's shifts differed on average from those of all-electron PySCF, whose whole core relaxes, by 0.18 eV for Si (7%; 6 molecules; 0.11 eV in the final-state part alone), 0.04 eV for N (1%; 8 molecules; 0.02 eV in the final-state part alone), 0.05 eV for C (1%; 10 molecules; 0.03 eV in the final-state part alone), 0.15 eV for Al (6%; 6 molecules; 0.09 eV in the final-state part alone) and 0.03 eV for O (2%; 8 molecules; 0.05 eV in the final-state part alone). In tests on a few insulators and semiconductors, a line moved by 0.03 eV on average and 0.16 at most with the holes twice as far apart, at the same coverage (21 holes, in PBEsol); by 0.03 eV on average and 0.10 at most with a thicker slab (9 holes, in PBEsol); by 0.01 eV on average and 0.08 at most with a finer k-mesh (15 holes, in PBEsol); by 0.03 eV on average and 0.13 at most with a cutoff of 600 eV and exact projectors (9 holes, in r²SCAN). Between our thin slabs of one compound, the distance of the substrate's own lines from each other varies by up to about 0.4 eV (0.7 in SrTiO₃). No shift of a surface species from a free molecule was checked against measurements, and such a one also has the error of the face's vacuum level. The lines are for this coverage, and include the field of the species in the other cells. In three PBEsol tests outside metals, a quarter of the coverage moved a line by 0.14 to 0.37 eV, or 14 to 27% of the species' change to the vacuum level. A line also depends on its structure: bonds 0.02 Å shorter moved one molecule's Hf 4f by 0.22 eV.", "substrate": {"about": "Its own lines are of a hole on one atom near the clean slab's middle, which is only 4 Å under its outermost atoms, moved by their initial-state shifts to the mean of that element's atoms there.", "binding_energy_eV": {"Al 2p3/2": {"r²SCAN": 77.52, "HSE06": 77.42, "PBEsol": 77.28}, "O 1s": {"r²SCAN": 534.24, "HSE06": 534.16, "PBEsol": 534.34}}, "standard_deviation_of_those_atoms'_levels_in_r²SCAN_eV": {"Al": 0.13, "O": 0.04}, "electronic_permittivity_in_the_slab's_middle_in_r²SCAN": 3.1, "change_of_the_vacuum_level_from_the_clean_face's_in_r²SCAN_eV": 0.25}, "lines": [{"line": "Si 2p3/2", "atom": "Si1", "which_is": "Si in SiMe3(NHSiMe3) (which has no bond to the surface), bonded to N and 3 C", "atoms_like_it_with_itself": 2, "bond_lengths_ang": {"N": [1.74], "C": [1.87, 1.87, 1.88]}, "height_over_the_clean_face's_outermost_heavy_atom_ang": 3.7, "binding_energy_eV": {"r²SCAN": 104.93, "HSE06": 104.95, "PBEsol": 104.89}, "shifts": [{"from": "free SiMe3(NHSiMe3)'s Si bonded to N and 3 C", "eV": {"r²SCAN": -0.96, "HSE06": -0.96, "PBEsol": -1.0}, "initial-state_part_in_r²SCAN_eV": -0.24, "final-state_part_in_r²SCAN_eV": -0.72}], "in_r²SCAN": {"bader_charge_without_and_with_the_hole_e": [2.88, 2.15], "species'_gain_of_bader_electrons_with_the_hole": 0.06, "correction_for_the_hole's_images_already_included_eV": 2.74}}, {"line": "N 1s", "atom": "N2", "which_is": "N in SiMe3(NHSiMe3) (which has no bond to the surface), bonded to H and 2 Si", "atoms_like_it_with_itself": 1, "bond_lengths_ang": {"H": [1.02], "Si": [1.74, 1.74]}, "hydrogen_bonds": ["donated to O, 2.26 Å from the H"], "height_over_the_clean_face's_outermost_heavy_atom_ang": 3.1, "binding_energy_eV": {"r²SCAN": 401.98, "HSE06": 401.99, "PBEsol": 402.03}, "shifts": [{"from": "free SiMe3(NHSiMe3)'s N bonded to H and 2 Si", "eV": {"r²SCAN": -1.13, "HSE06": -1.13, "PBEsol": -1.17}, "initial-state_part_in_r²SCAN_eV": -0.23, "final-state_part_in_r²SCAN_eV": -0.9}], "in_r²SCAN": {"bader_charge_without_and_with_the_hole_e": [-2.03, -1.58], "species'_gain_of_bader_electrons_with_the_hole": 0.07, "correction_for_the_hole's_images_already_included_eV": 2.69}}, {"line": "C 1s", "atom": "C3", "which_is": "C in SiMe3(NHSiMe3) (which has no bond to the surface), bonded to 3 H and Si", "atoms_like_it_with_itself": 6, "bond_lengths_ang": {"H": [1.09, 1.09, 1.09], "Si": [1.87]}, "height_over_the_clean_face's_outermost_heavy_atom_ang": 3.0, "binding_energy_eV": {"r²SCAN": 288.45, "HSE06": 288.48, "PBEsol": 288.48}, "shifts": [{"from": "free SiMe3(NHSiMe3)'s C bonded to 3 H and Si", "eV": {"r²SCAN": -1.13, "HSE06": -1.13, "PBEsol": -1.16}, "initial-state_part_in_r²SCAN_eV": -0.32, "final-state_part_in_r²SCAN_eV": -0.81}], "in_r²SCAN": {"bader_charge_without_and_with_the_hole_e": [-0.72, -1.42], "species'_gain_of_bader_electrons_with_the_hole": 0.06, "range_of_the_like_atoms'_initial-state_shifts_from_this_one_eV": [-0.06, 0.06], "correction_for_the_hole's_images_already_included_eV": 2.67}}], "agreement_of_the_functionals": {"shifts_whose_sign_they_agree_on": 3, "shifts_whose_sign_they_disagree_on": 0, "their_mean_span": "0.04 eV, or 3% of the shifts' mean size"}, "structure": {"about": "In Å, with z along the outward normal. The atoms with lines are numbered, and the rest of the species and the slab's nearest atoms follow.", "cell_ang": [[12.576, 0.0, 0.0], [-6.288, 10.891, 0.0], [0.0, 0.0, 23.0]], "atoms": ["Si1 0.00 0.00 0.00", "N2 -0.92 -1.35 -0.59", "C3 1.74 -0.17 -0.66", "Si -2.27 -2.24 0.05", "C -3.91 -1.44 -0.40", "H -4.05 -1.24 -1.46", "H -4.75 -2.07 -0.07", "H -4.01 -0.48 0.12", "C -2.19 -3.97 -0.65", "H -2.18 -3.97 -1.75", "H -3.04 -4.57 -0.33", "H -1.28 -4.47 -0.31", "C -2.22 -2.36 1.91", "H -2.39 -1.40 2.41", "H -1.28 -2.77 2.27", "H -3.02 -3.03 2.23", "C -0.76 1.64 -0.51", "C 0.09 0.03 1.87", "H 2.25 -1.00 -0.15", "H 2.34 0.73 -0.48", "H 1.77 -0.38 -1.73", "H -0.80 1.82 -1.59", "H -1.79 1.69 -0.13", "H -0.21 2.47 -0.06", "H 0.81 0.81 2.16", "H 0.44 -0.91 2.29", "H -0.86 0.28 2.34", "H -0.57 -1.71 -1.48", "H 1.08 1.19 -2.87", "H -2.95 -4.27 -3.71", "H -2.53 -1.89 -2.87", "H 3.18 -1.62 -2.91", "H -0.42 -4.73 -2.91", "O -0.10 -1.79 -3.69", "H -1.43 -0.01 -2.86", "H 0.65 -1.16 -3.69", "O -1.00 2.88 -3.72", "O 2.77 -1.33 -3.73", "O -0.82 -4.44 -3.73", "O -4.59 -0.23 -3.72", "O 0.94 0.89 -3.77", "H -4.93 -3.16 -2.90", "O -3.70 -4.89 -3.72", "O -2.65 -2.22 -3.76", "H -0.25 3.50 -3.70", "H -3.84 0.39 -3.70", "O -1.73 0.23 -3.74", "H -1.60 -6.62 -2.86", "H -3.38 2.69 -2.86", "O -5.32 -2.88 -3.73", "Al -0.60 1.36 -4.62", "O 3.49 1.33 -3.71"]}, "run_times": ["the ground state of a slab in VASP, in PBEsol and then r²SCAN and then HSE06, with its answer to a field (182 atoms): 1,881 s on 16 vCPUs (Intel Xeon).", "a core hole of a slab in VASP, in PBEsol and then r²SCAN and then HSE06, 3 runs (182 atoms): 908 to 1,315 s each on 16 vCPUs (AMD EPYC, Intel Xeon)."]}